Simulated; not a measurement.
{"formula": "Hf2CuZn", "space_group": "Amm2", "property": "orbital make-up of the electronic states", "method": {"name": "r²SCAN, with Löwdin's projections of the states", "program": "our DFT code", "known_error": "In our tests on 61 crystals, our DFT code and VASP agreed within 0.05 eV on a centre and 1 point on a share nine times in ten, but another choice of orbitals often changes a share by 10 to 60% of itself, and typically moves a centre by 0.1 eV, or by 0.3 for an early metal's d and 0.7 for a metal's p."}, "notes": ["Our DFT code projects the states on free atoms' orbitals, made orthogonal by Löwdin's method, and our own script averages over energy, so counts and shares are approximate.", "A shell's centre is the mean energy of the middle 80% of its filled states, over all its element's atoms, and its marks are the means around their 10% and 90% points. Its count includes its share of the bonds, so a formally empty shell has one too.", "In our tests against measurement (in arXiv:1505.05245 and arXiv:2007.11150), r²SCAN put the d states of Zn and Cd 1.6 to 3.2 eV too high.", "Energies are from the Fermi level, and states are counted down to −12 eV, or −17 for Hf 5d and Zn 3d. A shell may have gaps between its marks, so its centre is a mean and needn't be a level. Weight in a distant band can pull a mark far out, and the centre too.", "Densities of states are of both spins, and are converged to about 5%, except beside narrow peaks and in dips. Those at the Fermi level are averaged over about 0.1 eV, so beside a steep edge they take in its tail.", "The rest of the states lies in shells that aren't named, such as most elements' outer s, or in no orbital, as between the atoms. Most metals' empty p shells aren't projected on, so their neighbours' counts and shares take in part of that weight.", "These states are calculated without spin–orbit coupling, which would split Hf 5d."], "values": {"filled_shells": {"Hf 5d": {"electrons_per_atom": 3.3, "centre_eV": -1.8, "lower_mark_eV": -4.9, "upper_mark_eV": -0.2}, "Cu 3d": {"electrons_per_atom": 9.6, "centre_eV": -3.52, "lower_mark_eV": -4.1, "upper_mark_eV": -2.8}, "Zn 3d": {"electrons_per_atom": 9.9, "centre_eV": -7.37, "lower_mark_eV": -7.5, "upper_mark_eV": -7.2}}, "states_at_the_fermi_level_per_eV_per_atom": 0.88, "mean_states_per_eV_per_atom_in_ranges_from_the_fermi_level": {"−1.5 to 0 eV": 0.79, "−0.3 to 0 eV": 1.03, "0 to 0.3 eV": 0.77, "0 to 1.5 eV": 0.67}, "shares_at_the_fermi_level_percent": {"Hf 5d": 75, "Cu 3d": 5, "Zn 3d": 1, "the rest": 19}, "states_at_the_fermi_level_per_eV_per_atom_of_its_element": {"Hf 5d": 1.31, "Cu 3d": 0.18, "Zn 3d": 0.028}}, "structure": {"cell": {"a": 4.083, "b": 3.291, "c": 10.417}, "sites": [["Hf", "2a", 0, 0, 0], ["Hf", "2b", 0.5, 0, 0.3168], ["Cu", "2a", 0, 0, 0.7296], ["Zn", "2b", 0.5, 0, 0.5894]], "relaxed_in": "r²SCAN", "starting_structure": "a calculated one from the Alexandria database"}, "ground_state": {"method": "r²SCAN", "program": "our DFT code", "energy_above_hull_meV_per_atom": 59, "magnetic_order": "none"}, "notes_on_the_results": {"notes": ["Within 1.5 eV of the Fermi level the density of states, per eV and atom and averaged over about 0.1 eV, is highest (1.11) at −0.50 eV. It stays above half of that from −1.08 to +1.23 eV. Within 1.5 eV of the Fermi level it is lowest (0.44) at the upper end of that range."]}, "run_times": {"this_property": ["Our DFT code, r²SCAN single point with density of states (4 atoms, 1,089 k-points, 7,056-point k-mesh for the density of states): 52 s on 16 vCPUs (Intel Xeon)."]}}